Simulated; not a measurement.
{"what": "the Cl 2p, Zr 3d, Hf 4f and O 1s XPS lines at a defect", "defect": "a vacancy of O", "passivant": "Cl", "place": "0.7 Å into the orthorhombic Hf₀.₅Zr₀.₅O₂ from interface 1, orthorhombic Hf₀.₅Zr₀.₅O₂(100) under amorphous SiO₂", "stack": "orthorhombic Hf₀.₅Zr₀.₅O₂(100) on amorphous SiO₂", "series": ["XPS lines: the passivants of one O vacancy (at O137, a vacancy of O) in a stack of orthorhombic Hf₀.₅Zr₀.₅O₂(100) on amorphous SiO₂, by the passivant"], "model": "The clean cell has 261 atoms and is 11.3 × 11.3 Å in the plane. It repeats 13 Å of orthorhombic Hf₀.₅Zr₀.₅O₂ and 13 Å of amorphous SiO₂, with no vacuum. The periodic stack has 13 Å of orthorhombic Hf₀.₅Zr₀.₅O₂(100), at its own lattice, and 13 Å of amorphous SiO₂, with two abrupt interfaces and no hydrogen. The crystal's longest axis is normal to the interfaces, so it is polarised along them, and not across them. The glass was melted and quenched between the crystal's faces, with springs to keep the crystal whole, on the learned potential NEP89, and then annealed on the learned potential PET-MAD, while a restraint kept the layers from polarising along the normal. This one was chosen from 8 that r²SCAN relaxed, by their energies, gaps, built-in fields and odd coordinations. It was made with Hf, of which Zr then replaced half, in an ordered pattern. r²SCAN aged it by keeping whichever of 252 local disturbances lowered it, and relaxed its atoms and its period. It is one model of many possible local structures.", "method": "XPS binding energies by ΔSCF in VASP 6.6.1, with plane waves to 420 eV and PAW potentials, in the screened hybrid HSE06, the meta-GGA r²SCAN and the GGA PBEsol, each self-consistent. A binding energy is the total energy with one core electron taken from one atom, less the ground state's, with the atoms held. The valence electrons relax about the hole. The hole is spherical and has no spin, and the other core electrons are frozen, so there are no multiplets, spin–orbit splittings, satellites or widths. The structures were relaxed beforehand in our DFT code's HSE06. The runs have the one k-point (¼, ¼, ¼). The electron leaves the cell, and the hole's periodic images are removed by this study's own solution of Komsa and Pasquarello's model, with the layers' calculated optical permittivities. That leaves a lone hole at its nearest interface, with the thick layer on each side going on for ever, and with any layer of under 8.5 Å between them as it is. No layer has free carriers. The defect has the lowest form that a search found near its site, from starts that were built by rule or proposed by learned potentials. It's named as it was built, and its bonds show what it became. Only a few of the added and near atoms have a hole. Most near ones were picked for a bond to an added atom or for the largest change of their potential in our DFT code, so they aren't typical. Each charge has the spin that a search for lower electronic states found in our DFT code, and keeps it with the hole. Of the charges that stayed at the defect, those given are up to three that HSE06 has lowest as the Fermi level crosses the gap of orthorhombic Hf₀.₅Zr₀.₅O₂, with the one at its top, and the neutral one of a bare O vacancy. None under −4 was tried, and those over +4 only for some impurities and added protons. The defect's own images are removed by that model too, with static permittivities, and its cell is lined up with the clean stack at the far atoms. The PAW files are Cl_GW, Hf_sv_GW, O, Si_GW and Zr_sv. VASP's warning from BRMIX comes once, as a charged cell's run starts from neutral atoms' densities, and is harmless there. Where mixing didn't settle, a run went on by direct minimisation, and any error from FEXCP is that first try's.", "known_errors": "Against measurements, this study's HSE06 values (r²SCAN's at metals) were off on average by 0.32 eV (28.4%) in 55 shifts of atoms at interfaces or defects (with the right sign in 50 of the 51 of 0.3 eV or more), 0.33 eV (12.1%) in 16 shifts between layers (with the right sign in 16 of the 16 of 0.3 eV or more) and 0.42 eV (42% of a typical shift of 1 eV) in 38 lines counted from another element's or from a metal's Fermi level. Our marks are 25% with nine right signs in ten for each of the first two groups, and 0.5 eV for the third. By those, the first misses. Without GeO₂'s values, whose miss led us to change Ge's PAW file, the first group was 0.29 eV (26.6%) off, and the first misses. 49 more measured values have no calculated one. A measured peak's assignment to a bonding is itself often inferred, and some were measured on another shell, as Ga's and Ge's 3d. Of the shifts in the first two groups, O's 12 were 0.50 eV (32.1%) off. As a test of the frozen core, HSE06's shifts between gas molecules were set against all-electron ΔSCF in PySCF: Cl 2p was, on average over 2 shifts, 0.04 eV (4%) too large; Zr 3d was, in one shift, 0.09 eV (4%) too large; Hf 4f was, on average over 3 shifts, 0.29 eV (21%) too large; O 1s was, on average over 15 shifts, 0.02 eV (1%) off. In r²SCAN, a cell of twice the area moved six shifts in three clean stacks by up to 0.04 eV (4% of a shift of 1 eV), and a 4 × 4 mesh of k-points by up to 0.01. A shift between two layers includes this model's interface dipole. Its error can only be judged from the band offsets, which have the functional's own error too. Over this study's defects the size checks average 0.02, 0.03 and 0.07 eV at charges 0, ±1 and ±2 (about 9, 3 and 6% of the initial-state changes), though far-reaching forms have none. At ±3 and ±4, where few have one, the correction for the defect's images averages 0.4 eV (25%). No higher charge has one, so those are the least sure. ", "notes": ["An unpaired electron splits the lines of the atoms that it lies on, and the values are of the mean.", "No value is given where the hole moves an electron from one of the defect's orbitals to another, which sudden photoemission need not do. That is so in HSE06, r²SCAN and PBEsol for Hf49 in charge 0.", "No value is given where a run didn't converge or gave no result. That is so in HSE06 for Hf49 in charge −1."], "conventions": "A shift is positive where the binding energy is higher, and counts from a layer's mean line in the clean stack: Zr 3d, Hf 4f and O 1s from that of the orthorhombic Hf₀.₅Zr₀.₅O₂. A mean line is that of the layer's regular inner atoms, with their mean initial state and the mean screening of up to three of them. A shift's initial-state part is that of the core's Kohn–Sham level in the ground state, and its final-state part is the rest, which comes from how the hole is screened. Each binding energy is calculated as a difference from the same line in a gas, and put on an absolute scale by the measured Cl 2p₃/₂ at 207.22 eV in HCl (as given in Jolly, Lawrence Berkeley Laboratory report LBL-2565, 1974, on an old scale that is probably about 0.2 eV low) and O 1s at 539.9 eV in H₂O (as given in Huang, J. Chem. Theory Comput., 20, 7990, 2024). A shift uses no measured value. The valence edge of orthorhombic Hf₀.₅Zr₀.₅O₂ is its bulk's, at the layer's middle in the clean stack, in each functional's own bands, and a crystal's includes spin–orbit coupling. Its distance from this cell's last filled level is our DFT code's, with r²SCAN's for PBEsol. A measurement from the Fermi level is higher by that level's height over the edge. An IAO charge is an atom's charge in our DFT code's intrinsic atomic orbitals, in HSE06, without the hole. Atoms keep their numbers in the clean stack. A depth counts from the plane that divides two layers, which an interface's own atoms can lie on either side of. Interface 1 is orthorhombic Hf₀.₅Zr₀.₅O₂(100) under amorphous SiO₂. Interface 2 is orthorhombic Hf₀.₅Zr₀.₅O₂(100) over amorphous SiO₂. Added atoms follow the last. A change is an atom's binding energy with the defect, less its own in the clean stack. Places in Å count from the defect's centre, with z across the layers.", "mean_lines_of_the_clean_stack": [{"line": "Hf 4f", "layer": "orthorhombic Hf₀.₅Zr₀.₅O₂", "inner_atoms": 15, "of_which_a_hole_counts_in_the_mean": 3, "shift_eV": "the zero", "Hf 4f binding energy from the valence edge of orthorhombic Hf₀.₅Zr₀.₅O₂, less that of gaseous HfF₄ from the vacuum, eV": {"HSE06": -11.66, "r²SCAN": -10.88, "PBEsol": -10.62}, "standard_deviation_of_their_initial_state_shifts_in_PBEsol_eV": 0.1, "slope_of_the_layer's_initial_state_shifts_along_z_in_PBEsol_eV_per_nm": 0.14, "part of the line that is screening by the other layers, in the continuum model, eV": 0.06}, {"line": "Zr 3d", "layer": "orthorhombic Hf₀.₅Zr₀.₅O₂", "inner_atoms": 15, "of_which_a_hole_counts_in_the_mean": 3, "shift_eV": "the zero", "Zr 3d binding energy from the valence edge of orthorhombic Hf₀.₅Zr₀.₅O₂, less that of gaseous ZrF₄ from the vacuum, eV": {"HSE06": -11.93, "r²SCAN": -11.14, "PBEsol": -10.85}, "standard_deviation_of_their_initial_state_shifts_in_PBEsol_eV": 0.07, "slope_of_the_layer's_initial_state_shifts_along_z_in_PBEsol_eV_per_nm": 0.14, "part of the line that is screening by the other layers, in the continuum model, eV": 0.05}, {"line": "O 1s", "layer": "orthorhombic Hf₀.₅Zr₀.₅O₂", "inner_atoms": 46, "of_which_a_hole_counts_in_the_mean": 3, "shift_eV": "the zero", "O 1s binding energy from the valence edge of orthorhombic Hf₀.₅Zr₀.₅O₂, eV": {"HSE06": 527.29, "r²SCAN": 527.99, "PBEsol": 528.4}, "standard_deviation_of_their_initial_state_shifts_in_PBEsol_eV": 0.2, "slope_of_the_layer's_initial_state_shifts_along_z_in_PBEsol_eV_per_nm": 0.14, "part of the line that is screening by the other layers, in the continuum model, eV": 0.05}, {"line": "O 1s", "layer": "amorphous SiO₂", "inner_atoms": 40, "of_which_a_hole_counts_in_the_mean": 3, "shift_eV": {"HSE06": 1.84, "r²SCAN": 1.93, "PBEsol": 1.84}, "O 1s binding energy from the valence edge of orthorhombic Hf₀.₅Zr₀.₅O₂, eV": {"HSE06": 529.13, "r²SCAN": 529.92, "PBEsol": 530.24}, "standard_deviation_of_their_initial_state_shifts_in_PBEsol_eV": 0.16, "slope_of_the_layer's_initial_state_shifts_along_z_in_PBEsol_eV_per_nm": -0.28, "part of the line that is screening by the other layers, in the continuum model, eV": -0.11}], "the_same_atoms_in_the_clean_stack": [{"atom": "Zr45", "place": "1.5 Å into the orthorhombic Hf₀.₅Zr₀.₅O₂ from interface 1", "bonds_angstrom": {"O137": 1.933, "O100": 2.097, "O117": 2.146, "O127": 2.158, "O134": 2.162, "O101": 2.255, "O225": 2.292}, "iao_charge": 1.57, "Zr 3d shift, eV": {"HSE06": -0.36, "r²SCAN": -0.33, "PBEsol": -0.31}, "parts_of_PBEsol's_shift_eV": {"initial_state": -0.43, "final_state": 0.12}}, {"atom": "Hf49", "place": "0.7 Å into the orthorhombic Hf₀.₅Zr₀.₅O₂ from interface 1", "bonds_angstrom": {"O137": 1.983, "O229": 2.004, "O126": 2.096, "O132": 2.162, "O115": 2.263, "O205": 2.331}, "iao_charge": 1.63, "Hf 4f shift, eV": {"HSE06": 0.27, "r²SCAN": 0.26, "PBEsol": 0.25}, "parts_of_PBEsol's_shift_eV": {"initial_state": 0.08, "final_state": 0.17}}, {"atom": "O205", "place": "0.2 Å into the amorphous SiO₂ from interface 1", "bonds_angstrom": {"Si187": 1.618, "Zr43": 2.196, "Hf49": 2.331}, "bond_angles_degrees": [94, 97, 145], "iao_charge": -0.86, "O 1s shift, eV": {"HSE06": 0.72, "r²SCAN": 0.76, "PBEsol": 0.71}, "parts_of_PBEsol's_shift_eV": {"initial_state": 0.03, "final_state": 0.68}}], "with_the_defect": [{"charge": "+1", "net_spin_moment_mu_B": 0, "Fermi levels at which our DFT code's HSE06 has it lowest of the charges that stayed at the defect, in eV over the valence edge of orthorhombic Hf₀.₅Zr₀.₅O₂ where that layer comes nearest, in a gap of 5.57 eV": [0.0, 5.2], "place": "0.6 Å into the orthorhombic Hf₀.₅Zr₀.₅O₂ from interface 1", "new_bonds_angstrom": {"Zr45–Cl262": 2.4, "Hf49–O106": 2.5, "Hf49–O250": 2.34, "Hf49–Cl262": 2.52, "Hf50–Cl262": 2.83}, "atoms_with_a_hole": [{"atom": "Cl262", "which": "added", "place": "0.6 Å into the orthorhombic Hf₀.₅Zr₀.₅O₂ from interface 1", "bonds_angstrom": {"Zr45": 2.402, "Hf49": 2.525, "Hf50": 2.831}, "bond_angles_degrees": [91, 109, 147], "iao_charge": -0.15, "Cl 2p₃/₂ binding energy from the valence edge of orthorhombic Hf₀.₅Zr₀.₅O₂, eV": {"HSE06": 196.68, "r²SCAN": 197.31, "PBEsol": 197.59}}, {"atom": "Zr45", "which": "bonded to the added Cl", "place": "1.7 Å into the orthorhombic Hf₀.₅Zr₀.₅O₂ from interface 1", "bonds_angstrom": {"O101": 2.05, "O117": 2.057, "O100": 2.062, "O134": 2.129, "O225": 2.192, "O127": 2.217, "Cl262": 2.402}, "iao_charge": 1.48, "Zr 3d shift, eV": {"HSE06": 0.09, "r²SCAN": 0.09, "PBEsol": 0.05}, "parts_of_PBEsol's_shift_eV": {"initial_state": 0.03, "final_state": 0.02}, "change_eV": {"HSE06": 0.45, "r²SCAN": 0.42, "PBEsol": 0.36}, "parts_of_PBEsol's_change_eV": {"initial_state": 0.45, "final_state": -0.09}}, {"atom": "Hf49", "which": "bonded to the added Cl", "place": "0.7 Å into the orthorhombic Hf₀.₅Zr₀.₅O₂ from interface 1", "bonds_angstrom": {"O229": 2.019, "O132": 2.071, "O126": 2.101, "O115": 2.309, "O250": 2.336, "O205": 2.451, "O106": 2.504, "Cl262": 2.525}, "iao_charge": 1.57, "Hf 4f shift, eV": {"HSE06": 0.91, "r²SCAN": 0.86, "PBEsol": 0.8}, "parts_of_PBEsol's_shift_eV": {"initial_state": 0.75, "final_state": 0.05}, "change_eV": {"HSE06": 0.64, "r²SCAN": 0.61, "PBEsol": 0.55}, "parts_of_PBEsol's_change_eV": {"initial_state": 0.67, "final_state": -0.12}}, {"atom": "O205", "which": "2.9 Å from the defect's centre", "place": "0.2 Å into the amorphous SiO₂ from interface 1", "bonds_angstrom": {"Si187": 1.617, "Zr43": 2.172, "Hf49": 2.451}, "bond_angles_degrees": [95, 100, 139], "iao_charge": -0.87, "O 1s shift, eV": {"HSE06": 0.82, "r²SCAN": 0.84, "PBEsol": 0.77}, "parts_of_PBEsol's_shift_eV": {"initial_state": 0.16, "final_state": 0.61}, "change_eV": {"HSE06": 0.09, "r²SCAN": 0.08, "PBEsol": 0.07}, "parts_of_PBEsol's_change_eV": {"initial_state": 0.13, "final_state": -0.06}}], "near_atoms_angstrom": {"Cl262": [0.0, 0.0, 0.0], "Zr45": [-1.99, 0.76, -1.11], "Hf49": [1.75, 1.82, -0.13], "O196": [1.22, -2.31, 0.49], "O229": [0.93, 1.83, 1.72], "O115": [2.04, 0.29, -1.84], "O127": [-1.93, -1.44, -1.4], "Si159": [0.47, -1.96, 1.97], "Hf50": [-0.65, -2.7, -0.54], "O135": [-1.01, -2.26, 1.42], "O205": [2.77, -0.21, 0.78], "O244": [-1.49, 0.75, 2.37], "Si176": [0.09, 0.92, 2.75], "O100": [-0.69, 0.82, -2.71], "O138": [0.7, -0.6, 2.8], "O105": [0.85, -2.11, -2.12], "Zr43": [2.57, -1.53, -0.93]}, "PBEsol's initial-state changes of the near atoms' lines, with no hole, eV": {"Zr45 3d": 0.45, "Hf49 4f": 0.67, "O196 1s": 0.1, "O229 1s": 0.3, "O115 1s": 0.16, "O127 1s": 0.15, "Si159 2p": 0.35, "Hf50 4f": 0.35, "O135 1s": 0.35, "O205 1s": 0.13, "O244 1s": 0.28, "Si176 2p": 0.41, "O100 1s": 0.36, "O138 1s": 0.34, "O105 1s": 0.22, "Zr43 3d": 0.22}}, {"charge": "0", "net_spin_moment_mu_B": 1, "hirshfeld_spins_in_dft's_HSE06": {"Zr31": 0.1, "Zr45": 0.47}, "Fermi levels at which our DFT code's HSE06 has it lowest of the charges that stayed at the defect, in eV over the valence edge of orthorhombic Hf₀.₅Zr₀.₅O₂ where that layer comes nearest, in a gap of 5.57 eV": [5.22, 5.41], "place": "0.6 Å into the orthorhombic Hf₀.₅Zr₀.₅O₂ from interface 1", "new_bonds_angstrom": {"Zr45–Cl262": 2.42, "Hf49–O106": 2.49, "Hf49–O250": 2.39, "Hf49–Cl262": 2.52, "Hf50–Cl262": 2.82}, "atoms_with_a_hole": [{"atom": "Cl262", "which": "added", "place": "0.6 Å into the orthorhombic Hf₀.₅Zr₀.₅O₂ from interface 1", "bonds_angstrom": {"Zr45": 2.417, "Hf49": 2.516, "Hf50": 2.824}, "bond_angles_degrees": [90, 110, 146], "iao_charge": -0.16, "Cl 2p₃/₂ binding energy from the valence edge of orthorhombic Hf₀.₅Zr₀.₅O₂, eV": {"HSE06": 196.17, "r²SCAN": 196.89, "PBEsol": 197.27}}, {"atom": "Zr45", "which": "bonded to the added Cl", "place": "1.7 Å into the orthorhombic Hf₀.₅Zr₀.₅O₂ from interface 1", "bonds_angstrom": {"O117": 2.102, "O101": 2.122, "O100": 2.148, "O134": 2.168, "O127": 2.183, "O225": 2.303, "Cl262": 2.417}, "iao_charge": 1.21, "Zr 3d shift, eV": {"HSE06": -2.07, "r²SCAN": -1.75, "PBEsol": -1.39}, "parts_of_PBEsol's_shift_eV": {"initial_state": -0.69, "final_state": -0.7}, "change_eV": {"HSE06": -1.71, "r²SCAN": -1.43, "PBEsol": -1.08}, "parts_of_PBEsol's_change_eV": {"initial_state": -0.26, "final_state": -0.82}}, {"atom": "Hf49", "which": "bonded to the added Cl", "place": "0.7 Å into the orthorhombic Hf₀.₅Zr₀.₅O₂ from interface 1", "bonds_angstrom": {"O229": 2.032, "O132": 2.069, "O126": 2.084, "O115": 2.269, "O250": 2.387, "O205": 2.492, "O106": 2.493, "Cl262": 2.516}, "iao_charge": 1.57}, {"atom": "O205", "which": "2.9 Å from the defect's centre", "place": "0.2 Å into the amorphous SiO₂ from interface 1", "bonds_angstrom": {"Si187": 1.614, "Zr43": 2.166, "Hf49": 2.492}, "bond_angles_degrees": [95, 98, 138], "iao_charge": -0.88, "O 1s shift, eV": {"HSE06": 0.48, "r²SCAN": 0.51, "PBEsol": 0.46}, "parts_of_PBEsol's_shift_eV": {"initial_state": -0.08, "final_state": 0.54}, "change_eV": {"HSE06": -0.24, "r²SCAN": -0.25, "PBEsol": -0.24}, "parts_of_PBEsol's_change_eV": {"initial_state": -0.12, "final_state": -0.12}}], "near_atoms_angstrom": {"Cl262": [0.0, 0.0, 0.0], "Zr45": [-2.01, 0.71, -1.14], "Hf49": [1.74, 1.81, -0.15], "O196": [1.22, -2.32, 0.49], "O229": [0.94, 1.83, 1.71], "O115": [2.07, 0.29, -1.81], "O127": [-1.94, -1.46, -1.41], "Si159": [0.48, -1.95, 1.97], "Hf50": [-0.64, -2.7, -0.54], "O135": [-1.0, -2.25, 1.43], "Si176": [0.09, 0.92, 2.74], "O205": [2.77, -0.25, 0.81], "O244": [-1.49, 0.76, 2.38], "O100": [-0.59, 0.85, -2.74], "O138": [0.7, -0.6, 2.81], "O105": [0.86, -2.11, -2.12], "Zr43": [2.58, -1.54, -0.92]}, "PBEsol's initial-state changes of the near atoms' lines, with no hole, eV": {"Zr45 3d": -0.26, "Hf49 4f": 0.51, "O196 1s": -0.04, "O229 1s": 0.1, "O115 1s": -0.03, "O127 1s": 0.16, "Si159 2p": 0.18, "Hf50 4f": 0.24, "O135 1s": 0.18, "Si176 2p": 0.2, "O205 1s": -0.12, "O244 1s": 0.09, "O100 1s": 0.12, "O138 1s": 0.13, "O105 1s": 0.06, "Zr43 3d": 0.03}}, {"charge": "−1", "net_spin_moment_mu_B": 0, "Fermi levels at which our DFT code's HSE06 has it lowest of the charges that stayed at the defect, in eV over the valence edge of orthorhombic Hf₀.₅Zr₀.₅O₂ where that layer comes nearest, in a gap of 5.57 eV": [5.43, 5.57], "place": "0.6 Å into the orthorhombic Hf₀.₅Zr₀.₅O₂ from interface 1", "new_bonds_angstrom": {"Zr45–Cl262": 2.45, "Hf49–O106": 2.49, "Hf49–O250": 2.42, "Hf49–Cl262": 2.52, "Hf50–Cl262": 2.84}, "atoms_with_a_hole": [{"atom": "Cl262", "which": "added", "place": "0.6 Å into the orthorhombic Hf₀.₅Zr₀.₅O₂ from interface 1", "bonds_angstrom": {"Zr45": 2.448, "Hf49": 2.521, "Hf50": 2.837}, "bond_angles_degrees": [88, 111, 145], "iao_charge": -0.18, "Cl 2p₃/₂ binding energy from the valence edge of orthorhombic Hf₀.₅Zr₀.₅O₂, eV": {"HSE06": 195.94, "r²SCAN": 196.63, "PBEsol": 196.98}}, {"atom": "Zr45", "which": "bonded to the added Cl", "place": "1.8 Å into the orthorhombic Hf₀.₅Zr₀.₅O₂ from interface 1", "bonds_angstrom": {"O117": 2.09, "O101": 2.122, "O127": 2.126, "O100": 2.174, "O134": 2.212, "O225": 2.441, "Cl262": 2.448}, "iao_charge": 1.13, "Zr 3d shift, eV": {"HSE06": -2.72, "r²SCAN": -2.34, "PBEsol": -2.01}, "parts_of_PBEsol's_shift_eV": {"initial_state": -1.31, "final_state": -0.7}, "change_eV": {"HSE06": -2.36, "r²SCAN": -2.02, "PBEsol": -1.7}, "parts_of_PBEsol's_change_eV": {"initial_state": -0.89, "final_state": -0.81}}, {"atom": "Hf49", "which": "bonded to the added Cl", "place": "0.8 Å into the orthorhombic Hf₀.₅Zr₀.₅O₂ from interface 1", "bonds_angstrom": {"O229": 2.046, "O126": 2.057, "O132": 2.068, "O115": 2.221, "O250": 2.425, "O106": 2.488, "Cl262": 2.521, "O205": 2.603}, "iao_charge": 1.58, "Hf 4f shift, eV": {"r²SCAN": -0.14, "PBEsol": -0.09}, "parts_of_PBEsol's_shift_eV": {"initial_state": 0.39, "final_state": -0.48}, "change_eV": {"r²SCAN": -0.39, "PBEsol": -0.35}, "parts_of_PBEsol's_change_eV": {"initial_state": 0.31, "final_state": -0.66}}, {"atom": "O205", "which": "3.0 Å from the defect's centre", "place": "0.3 Å into the amorphous SiO₂ from interface 1", "bonds_angstrom": {"Si187": 1.606, "Zr43": 2.163, "Hf49": 2.603}, "bond_angles_degrees": [95, 95, 137], "iao_charge": -0.89, "O 1s shift, eV": {"HSE06": 0.17, "r²SCAN": 0.22, "PBEsol": 0.18}, "parts_of_PBEsol's_shift_eV": {"initial_state": -0.43, "final_state": 0.61}, "change_eV": {"HSE06": -0.55, "r²SCAN": -0.54, "PBEsol": -0.53}, "parts_of_PBEsol's_change_eV": {"initial_state": -0.46, "final_state": -0.07}}], "near_atoms_angstrom": {"Cl262": [0.0, 0.0, 0.0], "Zr45": [-2.0, 0.63, -1.26], "Hf49": [1.77, 1.79, -0.18], "O229": [0.99, 1.81, 1.71], "O196": [1.23, -2.35, 0.49], "O115": [2.15, 0.26, -1.75], "O127": [-1.92, -1.49, -1.41], "Si159": [0.5, -1.97, 1.97], "Hf50": [-0.61, -2.72, -0.54], "O135": [-0.98, -2.27, 1.44], "O100": [-0.39, 0.88, -2.7], "Si176": [0.13, 0.91, 2.73], "O244": [-1.45, 0.77, 2.39], "O205": [2.8, -0.35, 0.89], "O138": [0.72, -0.62, 2.82], "O105": [0.91, -2.12, -2.11], "Zr43": [2.63, -1.57, -0.89]}, "PBEsol's initial-state changes of the near atoms' lines, with no hole, eV": {"Zr45 3d": -0.89, "Hf49 4f": 0.31, "O229 1s": -0.19, "O196 1s": -0.23, "O115 1s": -0.25, "O127 1s": 0.02, "Si159 2p": -0.06, "Hf50 4f": 0.03, "O135 1s": -0.08, "O100 1s": -0.23, "Si176 2p": -0.09, "O244 1s": -0.23, "O205 1s": -0.46, "O138 1s": -0.16, "O105 1s": -0.13, "Zr43 3d": -0.16}}], "agreement_of_the_functionals_on_the_changes": {"margin": 0.1, "all methods": {"on_each_atom's_sign": {"agree": 7, "disagree": 0, "too_close_to_tell": 1}, "on_each_pair's_order": {"agree": 28, "disagree": 0}}, "PBEsol against r²SCAN": {"on_each_atom's_sign": {"agree": 7, "disagree": 0, "too_close_to_tell": 1}, "on_each_pair's_order": {"agree": 28, "disagree": 0}, "mean_difference": 0.075, "mean_absolute_difference_as_percent_of_the_mean_size": 15.0, "mean_absolute_difference_in_changes_between_atoms_as_percent_of_their_mean_size": 16.6}, "HSE06 against r²SCAN": {"on_each_atom's_sign": {"agree": 6, "disagree": 0, "too_close_to_tell": 1}, "on_each_pair's_order": {"agree": 21, "disagree": 0}, "mean_difference": -0.0786, "mean_absolute_difference_as_percent_of_the_mean_size": 13.3, "mean_absolute_difference_in_changes_between_atoms_as_percent_of_their_mean_size": 14.3}}, "median minutes for one hole on 32 CPUs, with each functional starting from the last one's orbitals": {"PBEsol": 6.7, "r²SCAN": 7.0, "HSE06": 40.6}, "run_times": ["single points of the ground state in VASP, in PBEsol, then r²SCAN, then HSE06, 4 runs (261 atoms): 3,734 to 8,343 s each on 32 vCPUs (AMD EPYC, Intel Xeon).", "single points with a core hole in VASP, in PBEsol, then r²SCAN, then HSE06, 27 runs (261 atoms): 2,379 to 20,231 s each on 32 vCPUs (AMD EPYC, Intel Xeon).", "single points with a core hole in VASP, in PBEsol, then r²SCAN (261 atoms): 1,200 s on 32 vCPUs (Intel Xeon).", "single points with a core hole and no empty bands in VASP, from PBEsol's ground state, in PBEsol, then r²SCAN (261 atoms): 3,945 s on 32 vCPUs (AMD EPYC)."]}